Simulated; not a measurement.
{"formula": "InSb2Se", "space_group": "R3m", "property": "one free layer's structure and bands, and the energy to peel it off the crystal", "method": {"name": "r²SCAN+rVV10", "program": "dft", "known_error": "In our tests its exfoliation energies lay within the wide scatter of measurements for three crystals and 35% under the one measurement for a fourth, and of gapless layers only graphene has been compared, whose work function it put 0.3 eV too low."}, "notes": ["The layer is polar, so its work functions are for its lower face and then its upper one, by the heights in its structure.", "The layer's values leave out spin–orbit coupling.", "The layer was relaxed with about 14 Å of vacuum between its images, keeping its symmetry, and wasn't tested for distortions or unstable vibrations. Its cell is converged to about 0.3% by its stress, with any steps made between relaxations in fixed cells.", "The space group and the ground state are the bulk crystal's, as are the sizes of the errors in the later notes, though their warnings about the method hold for the layer too."], "caution": "Some of these results are doubtful; see the notes after them.", "structure": {"free_layer": {"layer_group_in_its_standard_setting": "p3m1", "cell": {"a": 4.049, "b": 4.049, "gamma": 120.0}, "columns": ["element", "x", "y", "height_Å"], "atoms": [["In", 0.3333, 0.6667, 1.353], ["Sb", 0.0, 0.0, -2.63], ["Sb", 0.6667, 0.3333, -0.965], ["Se", 0.0, 0.0, 2.63]], "relaxed_in": "r²SCAN+rVV10"}, "bulk_crystal": {"cell": {"a": 4.101, "c": 23.565}, "sites": [["In", "3a", 0, 0, 0], ["Sb", "3a", 0, 0, 0.2374], ["Sb", "3a", 0, 0, 0.5008], ["Se", "3a", 0, 0, 0.7233]], "relaxed_in": "r²SCAN+rVV10", "starting_structure": "a calculated one from the Alexandria database"}}, "values": {"exfoliation_energy_meV_per_Å2": 28.1, "exfoliation_energy_meV_per_atom": 102, "layer_band_gap_eV": 0.0, "layer_states_at_fermi_level_per_eV_per_atom": 0.68, "layer_work_function_eV": [4.58, 5.5], "layer_step_in_vacuum_level_eV": 0.92, "layer_magnetic_order": "none", "layer_thickness_between_outermost_nuclei_Å": 5.26, "layer_strain_when_freed_percent": -1.3, "layer_spacing_in_the_crystal_Å": 7.86, "shortest_contact_between_layers_Å": 3.52}, "ground_state": {"method": "r²SCAN+rVV10", "program": "dft", "energy_above_hull_meV_per_atom": 80, "magnetic_order": "none"}, "notes_on_the_results": {"notes": ["The shortest contact between the crystal's layers is Sb–Se, which may be partly a chemical bond, unlike those in the van der Waals crystals of our tests."]}, "run_times": {"this_property": ["r²SCAN+rVV10 single point, 6 runs (4 atoms): from 11 s (196 k-points, cell with vacuum) to 70 s (1,764 k-points) on 4 vCPUs (Intel Xeon), summing to 4.7 min.", "r²SCAN+rVV10 single point (4 atoms, 1,764 k-points): 31 s on 16 vCPUs (Intel Xeon).", "r²SCAN+rVV10 relaxation in a fixed cell (4 atoms, 196 k-points, cell with vacuum, 5 steps): 7 s on 16 vCPUs (Intel Xeon).", "r²SCAN+rVV10 relaxation in a fixed cell, 2 runs (4 atoms, 196 k-points, cell with vacuum): 21 s (5 steps) and 32 s (4 steps) on 4 vCPUs (Intel Xeon).", "r²SCAN+rVV10 single point with band energies (4 atoms, 196 k-points, bands at 115 k-points, cell with vacuum): 45 s on 4 vCPUs (Intel Xeon).", "Together these used 36 vCPU-minutes."]}}